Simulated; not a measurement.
{"formula": "Ba3(VO)2(PO4)4", "space_group": "P-1", "property": "point defect", "of": {"defect": "F on O's site", "site": ["O", "2i", 0.2689, 0.6865, 0.9831]}, "method": {"name": "r²SCAN supercell at one k-point, searched from several starting structures in PBEsol, corrected for its size, and set against HSE06's band edges", "program": "VASP 6.6.1, with our DFT code for the band edges and the permittivity, and pydefect 0.10.1 for the correction"}, "notes": ["Only the nearest neighbours are listed, so longer bonds may be left out. In such a compound of V, HSE06's gap may be too wide as well as too narrow, and the levels' depths err with it. The edges' error also passes into the formation energies of charged states, and of those with a shallow or localised carrier.", "The remaining notes are on the crystal's structure and ground state.", "The gap in r²SCAN is typically 20 to 30% too narrow, by our tests."], "caution": "Some of these results are doubtful; see the notes after them.", "structure": {"cell": {"a": 4.747, "b": 8.826, "c": 9.494, "alpha": 89.07, "beta": 77.82, "gamma": 79.05}, "sites": [["Ba", "1a", 0, 0, 0], ["Ba", "2i", 0.421, 0.7863, 0.412], ["V", "2i", 0.2522, 0.5998, 0.7682], ["P", "2i", 0.1906, 0.6288, 0.1348], ["P", "2i", 0.2879, 0.1492, 0.2873], ["O", "2i", -0.0031, 0.7548, 0.2378], ["O", "2i", 0.0055, 0.2041, 0.2263], ["O", "2i", 0.0543, 0.4826, 0.1317], ["O", "2i", 0.2042, 0.1006, 0.4431], ["O", "2i", 0.2399, 0.5433, 0.6098], ["O", "2i", 0.2689, 0.6865, 0.9831], ["O", "2i", 0.4417, 0.2886, 0.2932], ["O", "2i", 0.4748, 0.575, 0.1959], ["O", "2i", 0.4717, 0.0162, 0.1895]], "relaxed_in": "r²SCAN", "starting_structure": "a guess, made by putting other elements into another crystal's structure, and relaxing or resizing it with learned potentials"}, "values": {"host_band_gap_eV": 3.22, "stable_charges": [1, 0], "further_charges_may_be_stable": true, "transition_levels": [{"charges": "+1/0", "above_valence_band_eV": 2.22, "below_conduction_band_eV": 1.0, "kind": "electron localised at the defect"}], "formation_energy_with_fermi_level_at_valence_band_top_eV": {"+1": -1.66, "0": 0.56}, "formation_energy_with_fermi_level_in_mid_gap_eV": -0.05, "growth_for_these_energies": {"chemical_potentials_from_elements_at_0_K_eV": {"F": -2.64, "O": -0.99}, "in_equilibrium_with": ["solid Ba₂P₂O₇ from the Materials Project", "solid BaVO₂(PO₄) from the Materials Project", "solid BaV(PO₄)₂ from OQMD", "solid BaF₂ from the Materials Project"]}, "unpaired_electrons": {"+1": 0, "0": 1}, "capture_of_a_carrier": {"charge_before": 0, "captures": "hole", "zero_phonon_line_eV": 2.22, "relaxation_energy_eV": 0.8, "mean_phonon_energy_meV": 100, "huang_rhys_factor": 8.0, "classical_barrier_to_nonradiative_capture_eV": 0.63, "emission_peak_if_radiative_eV": 1.42, "emission_width_at_300_K_eV": 0.68}}, "ground_state": {"method": "r²SCAN", "program": "our DFT code", "energy_above_hull_meV_per_atom": 0, "magnetic_order": "none"}, "notes_on_the_results": {"notes": ["Charges from +1 to −1 were calculated, in a supercell of 81 atoms whose images lie 10.8 Å apart. There, at one mean-value k-point, away from Γ, VASP relaxed eleven defect structures with PBEsol, and then, with r²SCAN, the best at each charge that the defect held. A relaxation stops, often at its first step in the second functional, once it is predicted to gain under 4 meV more in the first or 8 meV in the second, and that gain is counted. One that runs out of steps may have up to 50 meV left. The size correction (after Kumagai and Oba) uses a static permittivity of 8.5 to 15.4 by axis. Of three sites it is on the one that is lowest at a charge of +1, by 0.11 and 0.28 eV in PBEsol. Its other charges were started only there, and on another site its levels may differ. Of the nine sites that O has, only three were calculated.", "Aligned by the mean electrostatic potential, HSE06's valence-band top lies 0.78 eV below r²SCAN's, and its conduction-band bottom 0.48 eV above r²SCAN's, whose gap is 1.95 eV with the supercell's settings. Unless it is said below, a deep level stays put while those edges move, so its depth changes by that edge's shift.", "At the level (+1/0) the electron is localised on a single V (one with 1 F and 5 O neighbours). Its energy is taken from the orbital that it fills, in the distorted cell with that orbital empty, since r²SCAN would spread it out, and moves with the conduction-band bottom from r²SCAN to HSE06. It isn't known whether the defect can turn negative, since no starting structure put a second electron into the first one's distortion.", "At a charge of +1, it has 1 P at 1.61 Å, where O had 1 P at 1.51 Å and 1 V at 2.21 Å (of which 1 V is now 2.49 Å away). At a charge of 0 the defect has the localised electron. 82% of its orbital is on one V. The V's 5 bonds to O, of 1.61 to 1.90 Å, lengthen by between 0.01 and 0.07 Å, and its bond to F, of 2.49 Å, lengthens by 0.08 Å.", "By these energies the crystal can't form from O₂ at 1000 K and 1 bar (−1.10 eV for O), so the growth that needs the least of that gas is taken, whether or not it is the best.", "At a charge of 0 the defect can capture a hole from the valence-band top, which frees 2.22 eV. The atoms then move, by 1.9 amu^½ Å in mass-weighted distance, and give 0.80 eV to phonons, so the emission peaks at 1.42 eV. Of that relaxation, 0.37 eV is the correction for the cell's size, mostly for the ions' polarisation beyond it. The motion and its forces are only those within the cell. By the forces that set off that motion, the phonons' mean energy is 100 meV, and so the Huang–Rhys factor is 8.0. That makes the band 0.67 eV wide at half its height in the cold, and 0.68 eV at 300 K. The two states' parabolas cross 0.63 eV up, which is the classical barrier to capture without light. Any error in HSE06's gap passes into these energies. Stiff modes rule the phonons' mean energy, so the Huang–Rhys factor is a lower bound. The hole is taken from its band's edge, though by this method it first traps itself in this crystal, by 0.83 eV, which would lower the zero-phonon line by as much. In our tests in GaN, this method's emission peaks were 0.15 to 0.9 eV too low.", "At a charge of −1 the extra electrons spread widely from each of the search's usual starting structures that settled in PBEsol, whose conduction band lies too low. So three distorted starting structures were relaxed again at a k-point where that band lies 0.09 eV higher. None gave a settled structure with those electrons localised in the gap. A DX centre isn't ruled out.", "By this method an electron also traps itself in the perfect crystal, by 0.70 eV, so no more than the rest of its depth binds it to the defect.", "With the Fermi level less than 1.66 eV above the valence-band top its energy is below zero, so it would form until it had pushed the Fermi level back."], "on_the_method": {"known_error": "Twenty donors' levels were 0.15 eV from measured ones on average, but the seven deeper than 0.1 eV were 0.4 off and the worst 1.4; formation energies were 0.5 eV off for Schottky and Frenkel pairs, nearly all in halides, and a like calculation of neutral oxygen vacancies was 0.8 eV off."}}, "run_times": {"this_property": ["Our DFT code, r²SCAN single point (27 atoms, 36 k-points): 8 s on 16 vCPUs (Intel Xeon).", "Our DFT code, HSE06 single point with band energies (27 atoms, 36 k-points, bands at 3 k-points): 7.8 min on 32 vCPUs (Intel Xeon).", "Our DFT code, r²SCAN single point with band energies (27 atoms, 63 k-points, bands at 4 k-points): 11 s on 16 vCPUs (Intel Xeon).", "Our DFT code, r²SCAN DFPT Γ-point phonons, permittivity and Born charges with their ground state (27 atoms, 48 k-points, further k-points of its own for the field's response): 2.3 min on 16 vCPUs (Intel Xeon).", "pydefect, finite-size charge corrections, 13 runs: 2 to 4 s each on 4 vCPUs, summing to 36 s.", "Its runs, timed or not, include those on the perfect crystal, and any on an element, but not those behind its hull of competing phases."]}}